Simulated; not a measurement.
{"material": "amorphous SiO₂/largely crystalline HfO₂ with an oxide layer of 50% P and 50% Y", "family": "dipole layers between amorphous silica and largely crystalline hafnia", "design": {"dopant": "P", "codopant": "Y", "share": 50}, "added_cations_1e14_per_cm2": {"P": 3.63, "Y": 3.63}, "method": "Learned potentials made this structure. NEP89 quenched the two films, and PET-MAD relaxed them, and then, with every mass set to 25 u, melted the middle of the stack at 5000 K, held it at 3200 K for 4.5 ps, cooled it to 1400 K in 9 ps and then to 100 K, and relaxed it. r²SCAN at 500 eV (PAW, Γ point, dipole correction) then relaxed it for up to 12 steps, towards 0.12 eV/Å. Atoms tagged 0 stayed where the potentials put them, and those tagged 2 moved as one body. A threshold shift is the vacuum step of a blank, which is the same stack with a layer of HfO₂, less this stack's. In trials with P alone, no chain of bonds joined the silica to the hafnia in 3 of 16 cells. The shift of such a cell is that of two separate faces with the oxide between them, and not of a bonded gate stack.", "check_against_measurements": "This method missed its check: for six elements, differences between mean shifts were 0.32 V off, where 0.25 was allowed and predicting no change gives 0.44. That supports a large change's direction, and not its size. The other quantities are unchecked. No measured shift was compared for P. Measured with Y alone, in other stacks: −0.14 V for 0.1 nm of its oxide, and −0.22 V for 0.7 nm (Zheng et al., IEEE Transactions on Electron Devices, 2022).", "limits": "There is no silicon channel, gate metal or fixed charge, and the layer was put at the interface by hand. The potentials have no explicit long-range electrostatics. PET-MAD's energies favour large dipoles more than r²SCAN's do, so it probably exaggerates differences between layers. The slab's free faces can set its gap.", "note": "This is one small glass. Its step scatters by about 0.8 V from glass to glass, so only the mean of many is a prediction. A state's shares are as the DFT code divides it among the atoms, and another division would give other shares.", "caution": "Some of these results are doubtful; see the notes after them.", "zero_of_the_shifts": "The blank only adds HfO₂ to HfO₂, which should shift nothing, yet its vacuum step lies 0.26 ± 0.05 V from that of the stack with no layer, for an unknown cause. So the zero of these shifts is unsure by about that much, and those from the blank were mostly more negative than the measured ones.", "threshold_shift_of_all_cells_V": {"mean": -0.352, "standard_error": 0.103, "cells": 126, "mean_from_the_stack_with_no_layer": -0.091}, "r2SCAN": {"vacuum_step_hafnia_less_silica_eV": -2.446, "slab_gap_eV": 4.054, "highest_filled_state_shares": {"O": 0.95, "Si": 0.03, "Hf": 0.01, "Y": 0.01, "P": 0.0}, "lowest_empty_state_shares": {"O": 0.46, "Si": 0.0, "Hf": 0.53, "Y": 0.01, "P": 0.0}, "threshold_shift_V": 0.502, "largest_force_left_eV_per_angstrom": 1.236, "dopants": {"P": {"effective_coordination_number": 3.92, "oxygen_bond_angstrom": 1.532, "share_of_its_oxygens_on_Si": 0.13, "share_of_its_oxygens_on_Hf": 0.47}, "Y": {"effective_coordination_number": 5.88, "oxygen_bond_angstrom": 2.305, "share_of_its_oxygens_on_Si": 0.04, "share_of_its_oxygens_on_Hf": 0.75}}, "Si_O_Si_bridges": 45, "oxygens_on_one_Si": 6, "O_O_bonds": 0}, "structure_from_the_learned_potentials": {"cell_angstrom": [10.5, 10.5, 30.0], "elements": "O O O O O Si Si O Si Si Si Si O O O O O O Si O O O Si O Si Si O Si Si O O O O O O Si O O O O Si O O O O Si Si Si O O O Si Si Si O O O O O O O Si O O O Si O O Si Si O O Hf Hf O Hf Hf O Hf O O O O O Hf O O O O Hf O O Hf Hf Hf Hf Hf O Hf O O Hf Hf O O O O O O O O Hf O O Hf O Hf O O O O O Hf O O Hf O O O O O Hf O O O O Hf O Hf O O O Hf O O Y O O P P Y O Y P O O O P O O O O O Y O O O O", "tags": "111000101010110100111100010011000101110011101011010100111101110001110000212121122211121111122121111122212111222222222221211111122122211121121222111111111111111111111111", "positions_angstrom": [[7.461, 0.708, 10.004], [1.222, 7.924, 9.719], [10.371, 8.101, 12.446], [3.056, 2.138, 5.358], [9.836, 2.84, 7.651], [6.588, 8.017, 8.608], [9.461, 6.792, 12.103], [6.633, 6.939, 7.404], [2.777, 8.237, 9.39], [5.746, 5.693, 6.916], [5.736, 3.677, 11.318], [9.728, 3.36, 6.097], [9.306, 9.659, 10.711], [3.078, 2.342, 13.737], [7.892, 8.933, 8.453], [0.809, 0.327, 11.858], [4.562, 0.267, 6.526], [6.863, 2.815, 7.591], [6.565, 6.614, 11.48], [0.766, 3.143, 11.956], [6.738, 2.608, 11.964], [6.539, 7.432, 10.092], [1.737, 2.535, 6.192], [1.404, 1.349, 7.268], [3.181, 6.99, 6.771], [0.595, 6.446, 9.938], [0.522, 5.616, 8.6], [4.098, 9.515, 7.392], [10.142, 9.693, 12.16], [4.71, 9.563, 12.645], [2.936, 9.624, 8.544], [5.341, 8.984, 8.281], [10.031, 4.957, 6.222], [9.131, 1.738, 11.716], [1.696, 6.51, 6.37], [0.211, 1.768, 11.336], [3.626, 8.243, 10.726], [2.9, 7.716, 13.239], [3.284, 7.019, 8.406], [5.412, 4.876, 8.277], [5.77, 10.363, 13.553], [0.502, 1.797, 9.749], [6.553, 5.046, 11.109], [1.871, 3.975, 6.961], [4.413, 3.986, 12.166], [6.883, 3.196, 5.996], [0.964, 4.718, 12.285], [3.468, 3.84, 13.463], [3.531, 8.483, 6.27], [2.149, 4.793, 13.373], [0.426, 2.668, 5.236], [4.081, 8.114, 12.265], [5.512, 3.273, 8.391], [0.095, 1.511, 8.224], [9.586, 6.576, 10.494], [7.882, 6.957, 12.384], [1.46, 5.557, 10.985], [10.12, 5.479, 12.823], [6.562, 4.777, 5.867], [7.052, 0.229, 12.632], [9.679, 10.173, 13.662], [8.547, 10.154, 9.321], [9.449, 0.382, 8.126], [4.343, 6.039, 6.191], [8.344, 2.953, 5.389], [7.583, 1.306, 11.539], [5.345, 2.935, 9.933], [5.275, 7.007, 12.344], [0.892, 5.282, 7.062], [4.426, 1.811, 6.149], [4.299, 2.592, 7.572], [5.72, 2.302, 5.301], [7.431, 1.751, 24.334], [0.505, 3.079, 20.529], [2.178, 0.608, 24.753], [0.425, 8.395, 20.59], [3.93, 1.758, 24.333], [5.187, 1.34, 20.524], [3.093, 1.106, 15.336], [2.175, 5.861, 24.761], [0.428, 3.011, 22.755], [9.178, 8.301, 24.702], [4.358, 6.587, 19.465], [2.168, 1.686, 20.621], [3.781, 2.883, 20.742], [5.683, 0.607, 24.756], [0.581, 9.479, 18.934], [4.997, 0.911, 14.463], [3.001, 1.059, 17.557], [6.947, 2.263, 20.847], [9.551, 1.392, 16.552], [0.426, 5.536, 22.946], [3.926, 7.011, 24.331], [1.991, 0.284, 19.154], [9.179, 9.669, 23.224], [0.001, 10.415, 15.413], [7.687, 7.956, 20.651], [3.726, 3.918, 19.069], [9.198, 5.366, 19.254], [7.332, 6.13, 19.608], [9.176, 5.859, 24.764], [0.427, 1.754, 24.334], [5.68, 9.672, 23.228], [5.699, 3.966, 21.04], [5.678, 5.863, 24.76], [2.157, 9.523, 21.114], [6.429, 9.267, 14.652], [2.178, 4.219, 21.146], [7.431, 0.286, 22.936], [5.678, 3.05, 24.708], [9.179, 3.046, 24.716], [2.177, 9.675, 23.225], [2.175, 8.302, 24.697], [0.427, 8.262, 22.744], [7.429, 7.008, 24.333], [0.427, 0.289, 22.938], [9.178, 4.418, 23.241], [7.438, 3.009, 22.755], [5.674, 8.304, 24.703], [0.744, 4.573, 19.07], [3.929, 8.263, 22.745], [9.578, 6.908, 20.52], [2.523, 5.672, 18.992], [2.029, 7.079, 20.346], [8.737, 1.607, 20.311], [8.678, 1.854, 18.297], [7.29, 0.216, 17.696], [7.433, 8.258, 22.746], [3.927, 5.536, 22.948], [8.973, 3.765, 17.981], [3.932, 0.289, 22.94], [5.678, 4.424, 23.238], [2.18, 3.049, 24.708], [5.815, 8.812, 20.947], [9.311, 4.178, 20.991], [9.526, 6.556, 17.592], [0.426, 7.01, 24.33], [6.745, 2.599, 18.861], [3.868, 8.26, 20.534], [9.177, 0.602, 24.754], [9.132, 9.335, 21.185], [7.43, 5.535, 22.947], [2.175, 4.422, 23.237], [3.93, 3.011, 22.751], [1.11, 1.602, 15.251], [0.648, 3.066, 16.808], [2.036, 9.793, 15.355], [3.004, 3.178, 16.278], [0.27, 6.525, 16.704], [7.911, 9.302, 17.483], [5.112, 0.752, 18.265], [1.515, 6.873, 17.612], [5.725, 4.865, 18.815], [5.631, 8.773, 15.88], [5.409, 3.882, 16.816], [4.793, 7.577, 15.602], [6.775, 8.344, 16.903], [4.071, 4.288, 16.22], [3.516, 5.527, 16.947], [0.33, 7.565, 15.587], [3.794, 9.7, 19.172], [9.074, 9.323, 16.561], [0.392, 1.902, 18.808], [2.574, 7.618, 15.264], [0.502, 5.128, 16.118], [8.134, 8.749, 18.859], [4.84, 9.884, 16.542], [4.29, 4.604, 14.704]]}, "structure_after_r2SCAN": {"cell_angstrom": [10.5, 10.5, 30.0], "elements": "O O O O O Si Si O Si Si Si Si O O O O O O Si O O O Si O Si Si O Si Si O O O O O O Si O O O O Si O O O O Si Si Si O O O Si Si Si O O O O O O O Si O O O Si O O Si Si O O Hf Hf O Hf Hf O Hf O O O O O Hf O O O O Hf O O Hf Hf Hf Hf Hf O Hf O O Hf Hf O O O O O O O O Hf O O Hf O Hf O O O O O Hf O O Hf O O O O O Hf O O O O Hf O Hf O O O Hf O O Y O O P P Y O Y P O O O P O O O O O Y O O O O", "tags": "111000101010110100111100010011000101110011101011010100111101110001110000212121122211121111122121111122212111222222222221211111122122211121121222111111111111111111111111", "positions_angstrom": [[7.478, 0.612, 10.094], [1.284, 7.848, 9.806], [10.475, 7.997, 12.414], [3.056, 2.138, 5.358], [9.836, 2.84, 7.651], [6.588, 8.017, 8.608], [9.558, 6.675, 12.143], [6.633, 6.939, 7.404], [2.803, 8.236, 9.405], [5.746, 5.693, 6.916], [5.836, 3.634, 11.302], [9.728, 3.36, 6.097], [9.371, 9.542, 10.63], [3.25, 2.005, 13.519], [7.892, 8.933, 8.453], [0.848, 0.211, 11.837], [4.562, 0.267, 6.526], [6.863, 2.815, 7.591], [6.659, 6.588, 11.466], [0.775, 3.038, 11.989], [6.828, 2.584, 11.989], [6.622, 7.404, 10.08], [1.737, 2.535, 6.192], [1.404, 1.349, 7.268], [3.181, 6.99, 6.771], [0.677, 6.351, 9.983], [0.522, 5.616, 8.6], [4.098, 9.515, 7.392], [10.18, 9.564, 12.06], [4.578, 9.501, 12.88], [2.936, 9.624, 8.544], [5.341, 8.984, 8.281], [10.031, 4.957, 6.222], [9.16, 1.579, 11.794], [1.696, 6.51, 6.37], [0.228, 1.668, 11.361], [3.686, 8.307, 10.73], [2.952, 7.486, 13.19], [3.284, 7.019, 8.406], [5.412, 4.876, 8.277], [5.784, 10.17, 13.727], [0.476, 1.751, 9.768], [6.623, 5.018, 11.106], [1.871, 3.975, 6.961], [4.482, 3.906, 12.109], [6.883, 3.196, 5.996], [1.068, 4.597, 12.329], [3.586, 3.553, 13.387], [3.531, 8.483, 6.27], [2.287, 4.536, 13.402], [0.426, 2.668, 5.236], [4.101, 8.049, 12.264], [5.512, 3.273, 8.391], [0.095, 1.511, 8.224], [9.667, 6.432, 10.544], [7.975, 6.873, 12.4], [1.545, 5.426, 11.007], [10.248, 5.391, 12.884], [6.562, 4.777, 5.867], [6.946, 0.198, 12.737], [9.575, 10.009, 13.519], [8.565, 10.127, 9.311], [9.449, 0.382, 8.126], [4.343, 6.039, 6.191], [8.344, 2.953, 5.389], [7.59, 1.213, 11.625], [5.445, 2.891, 9.925], [5.377, 7.049, 12.298], [0.892, 5.282, 7.062], [4.426, 1.811, 6.149], [4.299, 2.592, 7.572], [5.72, 2.302, 5.301], [7.608, 1.101, 24.17], [0.731, 2.53, 20.349], [2.355, -0.042, 24.589], [0.593, 7.816, 20.417], [4.107, 1.108, 24.169], [5.313, 0.751, 20.195], [3.014, 0.836, 15.11], [2.352, 5.211, 24.597], [0.604, 2.361, 22.59], [9.355, 7.651, 24.538], [4.562, 6.021, 19.423], [2.325, 1.093, 20.42], [3.97, 2.253, 20.581], [5.86, -0.043, 24.592], [0.768, 8.877, 18.74], [5.128, 0.592, 14.876], [3.03, 0.54, 17.274], [7.059, 1.607, 20.677], [9.574, 0.95, 16.397], [0.602, 4.886, 22.782], [4.102, 6.361, 24.167], [2.134, -0.272, 18.928], [9.355, 9.019, 23.06], [-0.001, 10.104, 15.215], [7.847, 7.388, 20.467], [3.901, 3.312, 18.952], [9.406, 4.84, 19.108], [7.517, 5.562, 19.401], [9.352, 5.209, 24.6], [0.604, 1.104, 24.17], [5.856, 9.022, 23.064], [5.852, 3.348, 20.902], [5.854, 5.213, 24.596], [2.316, 8.925, 20.954], [6.525, 8.9, 14.565], [2.37, 3.63, 20.997], [7.607, -0.364, 22.772], [5.854, 2.399, 24.544], [9.356, 2.396, 24.552], [2.354, 9.025, 23.06], [2.352, 7.652, 24.533], [0.604, 7.612, 22.58], [7.605, 6.358, 24.169], [0.604, -0.361, 22.774], [9.354, 3.768, 23.077], [7.614, 2.359, 22.591], [5.851, 7.654, 24.539], [0.967, 4.014, 18.87], [4.106, 7.613, 22.58], [9.719, 6.326, 20.444], [2.788, 5.087, 18.814], [2.17, 6.536, 20.051], [8.761, 0.859, 20.11], [8.77, 1.328, 18.167], [7.362, -0.358, 17.476], [7.61, 7.608, 22.582], [4.104, 4.885, 22.784], [9.111, 3.266, 17.829], [4.108, -0.361, 22.776], [5.855, 3.773, 23.074], [2.357, 2.399, 24.544], [5.975, 8.274, 20.822], [9.51, 3.551, 20.794], [9.965, 6.154, 17.6], [0.603, 6.36, 24.166], [6.933, 2.118, 18.72], [4.047, 7.75, 20.33], [9.354, -0.048, 24.59], [9.297, 8.744, 21.01], [7.607, 4.885, 22.783], [2.352, 3.772, 23.073], [4.107, 2.361, 22.587], [1.054, 1.335, 15.016], [0.621, 2.684, 16.688], [2.01, 9.53, 15.144], [2.962, 2.85, 16.169], [0.526, 6.014, 16.487], [8.046, 8.754, 17.28], [5.178, 0.335, 17.77], [1.974, 6.11, 17.174], [5.904, 4.255, 18.628], [5.797, 8.106, 15.659], [5.449, 2.823, 16.716], [5.081, 6.904, 15.223], [7.005, 7.73, 16.634], [4.297, 3.629, 16.157], [4.228, 4.893, 17.038], [0.594, 7.133, 15.466], [3.938, 9.215, 18.961], [9.234, 8.842, 16.39], [0.471, 1.356, 18.659], [2.815, 7.486, 15.251], [0.399, 4.639, 15.835], [8.258, 8.193, 18.656], [4.827, 8.965, 16.439], [4.522, 4.046, 14.683]]}, "notes_on_the_results": {"known_limit": "The melt's height was fixed by an assumed volume for each oxide, mostly near its crystal's, so the added thickness largely repeats that input, and says little about which volumes suit a glass. Also, the blank's own HfO₂ opens about two Si–O–Si bridges a cell, and leaves about four more oxygens on one Si, so a gain in bridges against the blank needn't mean that a layer makes any. "}, "run_times": ["melt and quench of 2 cells with the learned potential PET-MAD, 64 runs (168 atoms): 2,067 to 4,628 s each on 4 vCPUs (AMD EPYC, Intel Xeon).", "r²SCAN relaxation, 128 runs (168 atoms): 126 to 1,154 s each on 16 vCPUs (AMD EPYC, Intel Xeon).", "HSE06 single point, 4 runs (168 atoms): 426 to 1,003 s each on 16 vCPUs (AMD EPYC, Intel Xeon)."]}